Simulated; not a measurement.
{"formula": "LiGaHfCl6", "space_group": "P-31c", "property": "spin–orbit splittings at the band edges", "method": {"name": "r²SCAN with spin–orbit coupling", "program": "dft", "known_error": "In our tests on 11 semiconductors with no atom heavier than tellurium, r²SCAN's split-off energies were typically 5% under the measured ones (in Carrier and Wei, arXiv:cond-mat/0403409), while its gaps are usually too narrow, and its spin splittings have had only one test against measurement (Sakano et al., arXiv:1205.3005)."}, "notes": ["The bands, and so the gap, were made self-consistent with spin–orbit coupling, with no atom moved.", "The crystal has an inversion, which with time reversal keeps every level twofold, so no band's spins are split.", "The remaining notes are on the crystal's structure and ground state.", "The gap of a halide in r²SCAN+rVV10 is typically 25 to 35% too narrow, by our tests."], "values": {"r²SCAN_gap_without_the_coupling_eV": 2.86, "r²SCAN_gap_with_the_coupling_eV": 2.82, "valence_top_at": "Γ", "conduction_bottom_at": "M", "valence_spin_splitting_meV": 0, "valence_spin_splitting_coefficient_α_eV_Å": 0, "conduction_spin_splitting_meV": 0, "conduction_spin_splitting_coefficient_α_eV_Å": 0}, "structure": {"cell": {"a": 6.479, "c": 12.593}, "sites": [["Li", "2c", "1/3", "2/3", 0.25], ["Ga", "2b", 0, 0, 0], ["Hf", "2d", "2/3", "1/3", 0.25], ["Cl", "12i", 0.01, 0.3735, 0.6374]], "relaxed_in": "r²SCAN+rVV10", "starting_structure": "a calculated one from the Alexandria database"}, "ground_state": {"method": "r²SCAN+rVV10", "program": "dft", "energy_above_hull_meV_per_atom": 37, "magnetic_order": "none"}, "notes_on_the_results": {"notes": ["Without the coupling, neither edge is a threefold level that lies clear of the other bands, so no split-off energy is given."]}, "run_times": {"this_property": ["r²SCAN single point, 2 runs (18 atoms): 9 s (32 k-points) and 15 s (108 k-points) on 4 vCPUs (Intel Xeon).", "r²SCAN single point with band energies (18 atoms, 32 k-points, bands at 30 k-points): 7 s on 16 vCPUs (Intel Xeon).", "r²SCAN single point with band energies (18 atoms, 32 k-points, bands at 16 k-points): 17 s on 4 vCPUs (Intel Xeon).", "r²SCAN+SOC single point with band energies (18 atoms, 32 k-points, with a search for the band edges over many further k-points): 22 s on 16 vCPUs (Intel Xeon).", "Together these used 10 vCPU-minutes."]}}